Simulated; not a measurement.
{"formula": "Ag2S3", "space_group": "Fdd2", "property": "core-level shift in X-ray photoemission", "of": {"line": "S 2p", "reference": "2H-TaS₂, in space group 194"}, "method": {"name": "r²SCAN without spin–orbit coupling, with a core electron taken out of one atom in a supercell of 30 atoms, and the valence electrons relaxed (ΔSCF). Our own script subtracts the reference crystal's result", "program": "VASP 6.6.1, with our DFT code and pydefect 0.10.1 for a charged supercell's images", "known_error": "In our tests on 31 lines of mostly covalent crystals with a gap and no oxygen or halogen, it missed the measured shifts by 0.3 eV on average, usually too high, and by about 0.9 in diamond, AlN and ZnS, while in ionic oxides most shifts were about 1 eV too high."}, "notes": ["The hole leaves the supercell charged. The screening part includes a correction of +0.34 eV for its periodic images, with the electrons' permittivity of 5.8 to 8.9 that our DFT code gives in r²SCAN.", "Counted from the valence band's top, as the known error's measurements of such crystals are too, a shift tells as much of that top as of the atom's charge. Counted from the Fermi level, as most spectra are, the line would lie higher by up to that top's real distance from the conduction band. The top is r²SCAN's, whose error differs between kinds of state, so a small shift between two crystals with unlike tops may be the functional's.", "The sites of S are numbered as the structure lists them, and a value without a site is the mean over its atoms.", "A positive shift is a higher binding energy than the reference's. The initial-state part is from the level's depth in the ground state, and the screening part is positive where the hole is screened less well than in the reference. Satellites, vibrations and surfaces are left out.", "The level's depth is from the crystal's own cell, and the screening part from two runs of the supercell with the same settings, with the hole and without. There the hole's atom is a species of its own, and the others may have softer PAW files.", "The reference was calculated at its measured structure.", "The remaining notes are on the crystal's structure and ground state.", "r²SCAN+rVV10 puts Cu's and Ag's filled d levels too high, so such a compound's gap is typically 0.6 to 1.1 eV too narrow, and can close."], "structure": {"cell": {"a": 12.162, "b": 16.744, "c": 4.385}, "sites": [["Ag", "16b", 0.049, 0.2071, 0], ["S", "8a", 0, 0, 0.3305], ["S", "16b", 0.1077, 0.0624, 0.0461]], "relaxed_in": "r²SCAN+rVV10", "starting_structure": "a calculated one from the Alexandria database"}, "values": {"binding_energy_from_the_valence_band_top_eV": 163.01, "binding_energy_shift_eV": 2.2, "initial_state_part_eV": 1.79, "screening_part_eV": 0.41, "binding_energy_from_the_valence_band_top_by_site_eV": {"S1": 163.54, "S2": 162.75}, "binding_energy_shift_by_site_eV": {"S1": 2.73, "S2": 1.94}, "initial_state_part_by_site_eV": {"S1": 2.2, "S2": 1.58}, "screening_part_by_site_eV": {"S1": 0.53, "S2": 0.35}, "counted_from": "the valence band's top", "reference_counted_from": "the Fermi level"}, "ground_state": {"method": "r²SCAN+rVV10", "program": "our DFT code", "energy_above_hull_meV_per_atom": 113, "magnetic_order": "none"}, "run_times": {"this_property": ["Our DFT code, r²SCAN DFPT permittivity and Born charges with their ground state (10 atoms, 192 k-points, further k-points of its own for the field's response): 35 s on 16 vCPUs (AMD EPYC).", "pydefect, image-charge correction: 2 s on 4 vCPUs (Intel Xeon).", "Its runs, timed or not, include those on its reference."]}}